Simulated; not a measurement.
{"formula": "Nd4N2Te3", "space_group": "Pnma", "property": "lattice thermal conductivity", "of": {"temperature_K": 600}, "method": {"name": "the phonons' Boltzmann equation with three-phonon, four-phonon and isotope scattering, and wave-like tunnelling between branches, on forces from r²SCAN+rVV10", "program": "Our DFT code, phono3py 4.13 and FourPhonon 1.3, with our own scripts for the force constants", "known_error": "In our test of r²SCAN near 300 K on 44 crystals that are bonded in three dimensions, it lay typically 13% above single crystals' measured values and 50% above polycrystals', and one in ten was off by a factor of 2."}, "notes": ["The crystal is taken as perfectly ordered, and any mixing of its elements on one kind of site, as in a solid solution, would usually lower the conductivity, and greatly if their masses differ widely.", "The conductivity is a mean over directions, for the perfect lattice as it is at 0 K, whether or not that survives to this temperature.", "The force constants were fitted to the forces in 40 randomly displaced supercells, with Born charges found by perturbation theory in our DFT code with r²SCAN.", "The strongest bonds set the cubic forces' share, which says little of a loosely held atom.", "The carriers' medians are weighted by the heat that each mode carries, and that of the free path needn't be the product of the other two. These medians follow whichever modes still carry the heat, so more scattering can raise them.", "Branches are counted from the lowest at each wavevector.", "The phonons' mesh has 175 wavevectors, and a listed mode's share of the heat is that of all its equivalent wavevectors together. The modes nearest Γ also stand for the longer waves that the mesh misses, so their shares, and those of the lowest frequencies, depend on the mesh.", "Tunnelling between branches is in the conductivity, and is left out of the shares of the heat and of the medians.", "The 4f levels of Nd, which scatter phonons and hold heat in a real crystal, are left out.", "An element's sites are numbered in the order in which the structure lists them.", "Wavevectors q are in the reciprocal axes of the conventional cell.", "Our tests of these vibrations against measurement had no crystal with a partly filled 4f shell in the core.", "The values leave out spin–orbit coupling.", "The remaining notes are on the crystal's structure and ground state.", "Nd is calculated as trivalent, with its 4f electrons held in the core, so their moment and levels are left out. Its PAW file is pslibrary's, regenerated with an added f projector that was set by agreement with VASP.", "Without spin–orbit coupling, a narrow gap in r²SCAN+rVV10 of a compound of Sb, Te, Hg or Tl can be too wide as well as too narrow.", "The ground state's values with spin–orbit coupling are our DFT code's without it, plus the changes that VASP finds in r²SCAN, since our DFT code can't add it with our PAW files that hold 4f electrons in the core."], "caution": "The crystal's structure or ground state is in some doubt; see the notes after the results.", "values": {"conductivity_W_per_m_K": 0.75, "conductivity_by_axis_W_per_m_K": {"a": 0.58, "b": 1.0, "c": 0.63}, "isotopically_pure_conductivity_W_per_m_K": 0.76, "conductivity_in_100_nm_grains_W_per_m_K": 0.69, "conductivity_by_axis_within_one_100_nm_grain_W_per_m_K": {"a": 0.52, "b": 0.99, "c": 0.55}, "frequency_below_which_heat_is_carried_in_100_nm_grains_cm-1": {"50%": 39, "90%": 434}, "percent_of_heat_by_the_lowest_three_branches_in_100_nm_grains": 49, "lattice_thermal_diffusivity_mm2_per_s": 0.51, "isochoric_heat_capacity_MJ_per_m3_K": 1.48, "heat_carriers": {"median_free_path_nm": 5.5, "median_speed_km_per_s": 1.8, "median_lifetime_ps": 3.4, "percent_of_heat_capacity_that_carries_half_the_heat": 1.2}, "frequency_below_which_heat_is_carried_cm-1": {"50%": 35, "90%": 422}, "percent_of_heat_by_frequency_cm-1": {"0 to 100": 76, "100 to 200": 9, "200 to 300": 1, "300 to 400": 2, "400 to 500": 6, "500 to 600": 4, "over 600": 1}, "percent_of_heat_by_branch": {"1": 14, "2": 20, "3": 21, "4": 2, "5": 1, "6": 2, "7 to 108": 40}, "modes_that_carry_the_most_heat": [{"branch": 3, "at": "q = (0, 0, 1/5)", "equivalent_wavevectors": 2, "frequency_cm-1": 23, "speed_km_per_s": 3.8, "lifetime_ps": 18, "percent_of_heat": 4.5}, {"branch": 3, "at": "q = (1/7, 0, 0)", "equivalent_wavevectors": 2, "frequency_cm-1": 25, "speed_km_per_s": 3.8, "lifetime_ps": 13, "percent_of_heat": 3.7}, {"branch": 3, "at": "q = (1/7, 0, 1/5)", "equivalent_wavevectors": 4, "frequency_cm-1": 33, "speed_km_per_s": 3.5, "lifetime_ps": 6.2, "percent_of_heat": 2.5}, {"branch": 2, "at": "q = (1/7, 0, 1/5)", "equivalent_wavevectors": 4, "frequency_cm-1": 19, "speed_km_per_s": 2.1, "lifetime_ps": 18, "percent_of_heat": 2.5}, {"branch": 2, "at": "q = (0, 1/5, 1/5)", "equivalent_wavevectors": 4, "frequency_cm-1": 18, "speed_km_per_s": 2.1, "lifetime_ps": 18, "percent_of_heat": 2.4}, {"branch": 2, "at": "q = (1/7, 1/5, 1/5)", "equivalent_wavevectors": 8, "frequency_cm-1": 23, "speed_km_per_s": 2.1, "lifetime_ps": 7.8, "percent_of_heat": 2.0}, {"branch": 2, "at": "q = (1/7, 1/5, 0)", "equivalent_wavevectors": 4, "frequency_cm-1": 20, "speed_km_per_s": 2.3, "lifetime_ps": 12, "percent_of_heat": 1.9}, {"branch": 1, "at": "q = (1/7, 1/5, 1/5)", "equivalent_wavevectors": 8, "frequency_cm-1": 20, "speed_km_per_s": 1.9, "lifetime_ps": 9.5, "percent_of_heat": 1.9}], "heat_capacity_weighted_anharmonic_linewidth_percent_of_frequency": 3.9, "cubic_forces_at_classical_thermal_displacements_percent_of_harmonic": 22, "four_phonon_percent_of_heat_carrying_phonons_scattering": 9, "tunnelling_percent_of_conductivity": 34}, "structure": {"cell": {"a": 7.368, "b": 11.729, "c": 11.341}, "sites": [["Nd", "4c", 0.0916, 0.25, 0.1592], ["Nd", "4c", 0.2281, 0.25, 0.5308], ["Nd", "8d", 0.1462, 0.0496, 0.89], ["N", "8d", 0.0532, 0.622, 0.9674], ["Te", "4c", 0.4158, 0.25, 0.775], ["Te", "8d", 0.0657, 0.5792, 0.6357]], "relaxed_in": "r²SCAN+rVV10", "starting_structure": "a calculated one from the Materials Project"}, "ground_state": {"method": "r²SCAN+rVV10", "program": "our DFT code", "energy_above_hull_meV_per_atom": 0, "magnetic_order_without_4f_moments": "none"}, "notes_on_the_results": {"notes": ["The conductivity would be 8% higher without four-phonon scattering, and 1% lower in the relaxation-time approximation.", "Our own correction for the longest sound waves, which phono3py's mesh samples poorly, gives 9% of the conductivity.", "The grains' walls are taken to scatter every phonon. The conductivity in grains includes 0.26 W/(m K) of tunnelling, which was calculated again with the walls' scattering added to the modes' widths. The values by axis within one grain include tunnelling.", "Tunnelling isn't calculated again for the mean values without four-phonon scattering and with one isotope of each element, but is held at 0.26 W/(m K).", "By the fitted force constants, the lowest optical mode at Γ is 35 cm⁻¹, moving the atoms mostly along b, with 84% of its kinetic energy on Nd (39% on Nd3 and 34% on Nd2) and 11% on Te (11% on Te2); and the lowest mode of the waves that double the cell, at q = (0, 1/2, 0), is 22 cm⁻¹, moving the atoms mostly along a, with 61% of its kinetic energy on Nd (30% on Nd3 and 17% on Nd2) and 36% on Te (27% on Te2). Under 40 cm⁻¹ the fit can be off by tens of cm⁻¹, and can hide a weak instability. A mode can be low because its atoms are heavy, so these shares needn't show which atom is held most loosely.", "A separate calculation of its harmonic spectrum, by frozen waves, found no imaginary mode at its own wavevectors.", "The remaining notes are on the crystal's structure and ground state.", "Learned potentials relaxed some other structures of this formula and put them higher, and DFT didn't calculate them, so one may still be lower."]}, "run_times": {"this_property": ["Drawing of randomly displaced supercells: 2 s on 4 vCPUs (AMD EPYC).", "Our DFT code, r²SCAN+rVV10 single point, 44 runs: from 22 s (144 atoms, 1 k-point) to 6.6 min (180 atoms, 2×2×2 k-mesh) on 16 vCPUs, summing to 58 min.", "Our DFT code, r²SCAN DFPT permittivity and Born charges with their ground state (36 atoms, 24 k-points, 288-point k-mesh for the field's response in a reduced basis): 16 min on 32 vCPUs (Intel Xeon).", "phono3py and FourPhonon, phonon Boltzmann transport with three-phonon scattering and randomly sampled four-phonon processes, after a fit of force constants to given forces (36 atoms, 175 three-phonon q-points): 5.9 min on 16 vCPUs (AMD EPYC).", "Together these used 26 vCPU-hours."]}}